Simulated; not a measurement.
{"formula": "NaTl2CdCl5", "space_group": "Cmc2_1", "property": "electric field gradients and quadrupole couplings", "method": {"name": "r²SCAN+rVV10", "program": "dft", "known_error": "In our tests on 74 crystals, 83 quadrupole couplings of various elements lay typically 10% from the measured ones, and within 25% four times in five, though small ones can be far off."}, "notes": ["The gradients are for atoms at rest. Vzz is the tensor's principal value of largest size. A coupling is the size of eQVzz/h, for the isotope's tabulated quadrupole moment Q (Stone, IAEA, INDC(NDS)-0833, 2021). A site's number counts its element's sites in the structure's order.", "Spin–orbit coupling is left out, which can move the gradients at and beside Tl. In our tests it moved some heavy elements' by next to nothing, and Bi's in Bi₂Se₃ by over half.", "We haven't compared a gradient at Tl1 and Tl2 with measurement, so the known error doesn't cover it.", "The remaining notes are on the crystal's structure and ground state.", "Without spin–orbit coupling, the gap in r²SCAN+rVV10 of a halide of Tl or Pb is typically about 10% too narrow.", "With spin–orbit coupling a gap in r²SCAN+rVV10 is usually too narrow, so it needn't be nearer the real one than the gap without."], "caution": "Some of these results are doubtful; see the notes after them.", "structure": {"cell": {"a": 4.022, "b": 17.424, "c": 13.86}, "sites": [["Na", "4a", 0, 0.0245, 0], ["Tl", "4a", 0, 0.3577, 0.1616], ["Tl", "4a", 0, 0.404, 0.7798], ["Cd", "4a", 0, 0.2876, 0.4412], ["Cl", "4a", 0, 0.0105, 0.6813], ["Cl", "4a", 0, 0.1389, 0.4645], ["Cl", "4a", 0, 0.1845, 0.0642], ["Cl", "4a", 0, 0.226, 0.8135], ["Cl", "4a", 0, 0.4337, 0.3926]], "relaxed_in": "r²SCAN+rVV10", "starting_structure": "a calculated one from the Alexandria database"}, "values": {"sites": {"Na": {"Vzz_1e21_V_per_m2": -1.08, "asymmetry": 0.71, "isotope": "23Na", "quadrupole_coupling_size_MHz": 2.73, "highest_NQR_line_MHz": 1.47}, "Tl1": {"Vzz_1e21_V_per_m2": 5.3, "asymmetry": 0.9}, "Tl2": {"Vzz_1e21_V_per_m2": -11.6, "asymmetry": 0.55}, "Cd": {"Vzz_1e21_V_per_m2": 3.61, "asymmetry": 0.64}, "Cl1": {"Vzz_1e21_V_per_m2": -3.17, "asymmetry": 0.33, "Vzz_axis": "at 14° to its shortest bond (to Na)", "isotope": "35Cl", "quadrupole_coupling_size_MHz": 6.27, "highest_NQR_line_MHz": 3.19}, "Cl2": {"Vzz_1e21_V_per_m2": 7.36, "asymmetry": 0.38, "Vzz_axis": "along b (along its bonds to Cd and Na)", "isotope": "35Cl", "quadrupole_coupling_size_MHz": 14.5, "highest_NQR_line_MHz": 7.45}, "Cl3": {"Vzz_1e21_V_per_m2": -5.77, "asymmetry": 0.9, "Vzz_axis": "towards a neighbouring Na", "isotope": "35Cl", "quadrupole_coupling_size_MHz": 11.4, "highest_NQR_line_MHz": 6.43}, "Cl4": {"Vzz_1e21_V_per_m2": -6.77, "asymmetry": 0.6, "Vzz_axis": "along b", "isotope": "35Cl", "quadrupole_coupling_size_MHz": 13.4, "highest_NQR_line_MHz": 7.09}, "Cl5": {"Vzz_1e21_V_per_m2": 7.66, "asymmetry": 0.36, "Vzz_axis": "towards a neighbouring Cd", "isotope": "35Cl", "quadrupole_coupling_size_MHz": 15.1, "highest_NQR_line_MHz": 7.73}}}, "ground_state": {"method": "r²SCAN+rVV10", "program": "dft", "energy_above_hull_meV_per_atom": 48, "magnetic_order": "none"}, "notes_on_the_results": {"notes": ["By Löwdin's projections, Cl2's p orbital along the axis of Vzz holds 1.84 electrons, and the two across it 1.87 each on average; Cl4's p orbital along the axis of Vzz holds 1.89 electrons, and the two across it 1.84 each on average; Cl5's p orbital along the axis of Vzz holds 1.82 electrons, and the two across it 1.92 each on average. These counts move charge from anions to cations, so they compare only between sites with like neighbours, and to about 0.03 electron. In our tests an imbalance of under 0.2 electron followed the gradient poorly.", "Where the asymmetry is near 1, Vzz's sign and axis say little."]}, "run_times": {"this_property": ["r²SCAN+rVV10 single point with electric field gradients (18 atoms, 96 k-points): 28 s on 16 vCPUs (Intel Xeon).", "r²SCAN+rVV10 single point (18 atoms, 96 k-points): 21 s on 16 vCPUs (Intel Xeon).", "Together these used 13 vCPU-minutes."]}}